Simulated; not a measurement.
{"formula": "MoRu3", "space_group": "Pmmn", "property": "Mössbauer parameters", "of": {"nucleus": "99Ru"}, "method": {"name": "r²SCAN", "program": "dft", "known_error": "In our tests its isomer shifts missed 11 measured ones by 0.06 mm/s on average, of a range of 1.9."}, "notes": ["The parameters are for atoms at rest. Velocities are for the γ ray of 89.4 keV. The coupling is eQVzz, for the excited level's tabulated quadrupole moment Q of +231 mb (Stone, IAEA, INDC(NDS)-0833, 2021). A site's number counts its element's sites in the structure's order.", "The isomer shift is against Ru metal, from the density at the nucleus by a straight line that is fitted to the measured shifts of 11 sites. Four of those are complex ions, which we calculated in salts of our own choice. We haven't compared this nucleus's calculated couplings with measured ones."], "caution": "The crystal's structure or ground state is in some doubt; see the notes after the results.", "structure": {"origin_choice": 2, "cell": {"a": 5.44, "b": 13.132, "c": 4.712}, "sites": [["Mo", "2a", 0.25, 0.25, 0.0049], ["Mo", "4e", 0.25, 0.5893, 0.6614], ["Ru", "2b", 0.25, 0.75, 0.0059], ["Ru", "4e", 0.25, 0.0838, 0.3381], ["Ru", "4f", 0.0019, 0.25, 0.4998], ["Ru", "8g", 0.003, 0.0851, 0.8353]], "relaxed_in": "r²SCAN", "starting_structure": "a calculated one from the Alexandria database"}, "values": {"sites": {"Ru1": {"isomer_shift_mm_per_s": 0.07, "quadrupole_coupling_mm_per_s": -0.08, "Vzz_1e21_V_per_m2": -1.06, "asymmetry": 0.69, "Vzz_axis": "along b"}, "Ru2": {"isomer_shift_mm_per_s": 0.04, "quadrupole_coupling_mm_per_s": -0.2, "Vzz_1e21_V_per_m2": -2.55, "asymmetry": 0.46, "Vzz_axis": "at 35° to its shortest bond (to Ru)"}, "Ru3": {"isomer_shift_mm_per_s": 0.09, "quadrupole_coupling_mm_per_s": 0.09, "Vzz_1e21_V_per_m2": 1.2, "asymmetry": 0.58, "Vzz_axis": "at 80° to its shortest bond (to Mo)"}, "Ru4": {"isomer_shift_mm_per_s": 0.04, "quadrupole_coupling_mm_per_s": 0.12, "Vzz_1e21_V_per_m2": 1.5, "asymmetry": 0.51, "Vzz_axis": "at 37° to its shortest bond (to Ru)"}}, "mean_isomer_shift_mm_per_s": 0.05}, "ground_state": {"method": "r²SCAN", "program": "dft", "energy_above_hull_meV_per_atom": 61, "magnetic_order": "none"}, "notes_on_the_results": {"notes": ["At Ru4, a coarser mesh of k-points changes the quadrupole coupling by 0.01 mm/s.", "By Löwdin's projections, Ru2's d orbitals hold 7.22 electrons, and dxy + dx²−y² − (dxz + dyz)/2 − dz² is 0.00, with z along the axis of Vzz; Ru3's d orbitals hold 7.20 electrons, and dxy + dx²−y² − (dxz + dyz)/2 − dz² is +0.01, with z along the axis of Vzz; Ru4's d orbitals hold 7.22 electrons, and dxy + dx²−y² − (dxz + dyz)/2 − dz² is +0.02, with z along the axis of Vzz. These counts move charge from anions to cations, so they compare only between sites with like neighbours, and to about 0.03 electron. A positive imbalance makes Vzz more positive, but uneven p orbitals, which aren't counted, often outweigh it.", "The remaining notes are on the crystal's structure and ground state.", "The crystal lies 61 meV per atom above another structure of this formula, one from the Materials Project in space group P6_3/mmc."]}, "run_times": {"this_property": ["r²SCAN single point with electric field gradients, 2 runs (24 atoms): 21 s (288 k-points) and 25 s (560 k-points) on 16 vCPUs (AMD EPYC).", "r²SCAN single point (24 atoms, 288 k-points): 32 s on 16 vCPUs (AMD EPYC).", "Together these used 21 vCPU-minutes."]}}